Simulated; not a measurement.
{"formula": "BaLa2F8", "space_group": "C2/m", "property": "orbital make-up of the electronic states", "method": {"name": "r²SCAN, with Löwdin's projections of the states", "program": "our DFT code", "known_error": "In our tests on 61 crystals, our DFT code and VASP agreed within 0.05 eV on a centre and 1 point on a share nine times in ten, but another choice of orbitals often changes a share by 10 to 60% of itself, and typically moves a centre by 0.1 eV, or by 0.3 for an early metal's d and 0.7 for a metal's p."}, "notes": ["Our DFT code projects the states on free atoms' orbitals, made orthogonal by Löwdin's method, and our own script averages over energy, so counts and shares are approximate.", "A shell's centre is the mean energy of the middle 80% of its filled states, over all its element's atoms, and its marks are the means around their 10% and 90% points. Its count includes its share of the bonds, so a formally empty shell has one too.", "What a shell has below the lowest energy that is counted, as in the 2s bands of N, O and F, is left out, so its count can be short.", "Energies are from the valence-band top, and states are counted down to −12 eV, or −17 for Ba 5p. A shell may have gaps between its marks, so its centre is a mean and needn't be a level. Weight in a distant band can pull a mark far out, and the centre too.", "The shares of the highest filled and the lowest empty state are means over any states that are degenerate with them. Those within 0.3 eV can differ, since a flatter band nearby can outweigh that state.", "The rest of the states lies in shells that aren't named, such as most elements' outer s, or in no orbital, as between the atoms. Most metals' empty p shells aren't projected on, so their neighbours' counts and shares take in part of that weight.", "The empty d shell of Ba is projected on for the shares, and not for the counts.", "The d shells of Ba and La are wide enough to take in part of the neighbours' states, so their weight in the filled states can be too high.", "The f shell of La is empty in the free atom, so its count is mixed in from other states, and its weight in the filled states depends much on the projection.", "r²SCAN puts the empty f levels of La too low, so their share of the lowest empty states can be too high.", "These states are calculated without spin–orbit coupling, which would split Ba 5p.", "The remaining notes are on the crystal's structure and ground state.", "The gap of a halide in r²SCAN is typically 25 to 35% too narrow, by our tests."], "values": {"filled_shells": {"Ba 5p": {"electrons_per_atom": 5.9, "centre_eV": -9.0, "lower_mark_eV": -9.1, "upper_mark_eV": -7.8}, "La 5d": {"electrons_per_atom": 0.9, "centre_eV": -2.22, "lower_mark_eV": -2.9, "upper_mark_eV": -1.2}, "La 4f": {"electrons_per_atom": 0.2, "centre_eV": -1.43, "lower_mark_eV": -2.4, "upper_mark_eV": -0.6}, "F 2p": {"electrons_per_atom": 5.6, "centre_eV": -1.46, "lower_mark_eV": -2.5, "upper_mark_eV": -0.6}}, "shares_within_0.3_eV_of_the_valence_band_top_percent": {"F 2p": 94, "La 5d": 1, "La 4f": 1, "the rest": 4}, "shares_within_0.3_eV_of_the_conduction_band_bottom_percent": {"La 4f": 97, "F 2p": 1, "La 5d": 1, "Ba 5d": 1, "the rest": 1}, "shares_of_the_highest_filled_state_percent": {"F 2p": 94, "La 4f": 1, "La 5d": 1, "the rest": 4}, "shares_of_the_lowest_empty_state_percent": {"La 4f": 63, "Ba 5d": 7, "La 5d": 3, "the rest": 27}}, "structure": {"cell": {"a": 11.562, "b": 7.504, "c": 4.27, "beta": 104.25}, "sites": [["Ba", "2a", 0, 0, 0], ["La", "4i", 0.329, 0, 0.6072], ["F", "4i", 0.225, 0, 0.0341], ["F", "4i", 0.4462, 0, 0.2034], ["F", "8j", 0.1344, 0.1915, 0.4671]], "relaxed_in": "r²SCAN", "starting_structure": "a calculated one from the Alexandria database"}, "ground_state": {"method": "r²SCAN", "program": "our DFT code", "energy_above_hull_meV_per_atom": 95, "magnetic_order": "none"}, "notes_on_the_results": {"notes": ["The highest energy at which Ba 5p holds most of the states is −8.86 eV, and the next band begins 5.70 eV above that.", "The remaining notes are on the crystal's structure and ground state.", "Another structure of this formula, one built by analogy with a form of BaY₂F₈, in space group C2/m too but with its atoms arranged differently, lies 56 meV per atom below the crystal."]}, "run_times": {"this_property": ["Our DFT code, r²SCAN single point with density of states, 2 runs (11 atoms, 96 k-points, 1,134-point k-mesh for the density of states): 32 to 39 s each on 16 vCPUs (Intel Xeon).", "Of these, the runs added for the analysis of the shells (methods run: r²SCAN) used 10 vCPU-minutes.", "Of these, the runs added for the analysis of the band edges (methods run: r²SCAN) used 8.5 vCPU-minutes.", "A calculation may also rest on runs that weren't added for it."]}}